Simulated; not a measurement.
{"formula": "Y2Pt2In", "space_group": "Cmmm", "property": "Bader charges", "method": {"name": "r²SCAN, with Bader's analysis of the density", "program": "our DFT code", "known_error": "In our tests on over 100 crystals, our DFT code's and VASP's mean charges of an element differed by 0.01 e in the median, and by about 0.3 e at most, in perchlorates, where our DFT code's match a calculation with all the electrons."}, "notes": ["A Bader charge is not an oxidation state: in a salt it's usually smaller, and in an alloy it also counts how the atoms share the space.", "Our own script averages the atoms' charges, and gives any maximum of the density on a bond between two like atoms of a non-metal or metalloid to those atoms.", "Electrons between the atoms, as in an electride, count as an atom's unless the density has a maximum there.", "The values leave out spin–orbit coupling."], "caution": "The crystal's structure or ground state is in some doubt; see the notes after the results.", "values": {"mean_charges_e": {"Y": 1.73, "Pt": -1.48, "In": -0.52}, "mean_basin_volumes_Å3": {"Y": 15.7, "Pt": 25.7, "In": 30.9}}, "structure": {"cell": {"a": 4.184, "b": 14.761, "c": 3.685}, "sites": [["Y", "4i", 0, 0.1379, 0], ["Pt", "4j", 0, 0.3133, 0.5], ["In", "2c", 0.5, 0, 0.5]], "relaxed_in": "r²SCAN", "starting_structure": "a calculated one from the Alexandria database"}, "ground_state": {"method": "r²SCAN", "program": "our DFT code", "energy_above_hull_meV_per_atom": 62, "magnetic_order": "none"}, "notes_on_the_results": {"notes": ["The remaining notes are on the crystal's structure and ground state.", "Another structure of this formula, one built by analogy with a form of Ce₂Pt₂In, in space group P4/mbm, lies 32 meV per atom below the crystal."]}, "run_times": {"this_property": ["Our DFT code, r²SCAN single point with Bader charges (5 atoms, 768 k-points): 23 s on 4 vCPUs (Intel Xeon)."]}}